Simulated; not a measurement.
{"formula": "Ba3Pt2Au4", "space_group": "C2/m", "property": "relaxed structure and formation energy", "method": {"name": "r²SCAN", "program": "our DFT code", "known_error": "On alloys and other crystals with few anions or none in our tests, it missed measured formation enthalpies by 0.05 eV per atom and volumes by 1.5% on average. Its competing phases and elements may have used any of our builds. Put on one zero, their energies agreed within 0.13 meV per atom in nine of ten, but about one magnetic run in fifty ended in another state."}, "notes": ["A learned potential took the relaxation's first steps, and DFT finished it. No distortion of lower symmetry was looked for, except any that an order of spins or orbitals brings, so the crystal may be unstable against one.", "The values with spin–orbit coupling rest on a further run, with no atom moved. All the others leave it out. In our tests on six compounds, our DFT code and VASP differed by 0.01 eV per atom on average in the coupling's effect on the formation energy.", "The hull is built from a list of measured and predicted phases of these elements, in the same method. Most of those were relaxed by a learned potential and then loosely by DFT, which in a few left the potential's cell as it was.", "In our tests the cohesive energies of 22 transition metals missed by 0.4 eV per atom on average, and a compound carries its elements' errors in proportion.", "The states at the Fermi level are averaged over about 0.1 eV.", "A label such as Ba1 counts that element's sites, in the structure's order.", "The formation energy is relative to bcc Ba, fcc Pt and fcc Au.", "Our list of phases has no other structure of this formula, so none was compared."], "values": {"formation_energy_eV_per_atom": -0.778, "energy_above_hull_meV_per_atom": 54, "cohesive_energy_eV_per_atom": 4.24, "band_gap_eV": 0.0, "states_at_fermi_level_per_eV_per_atom": 0.32, "unenhanced_sommerfeld_coefficient_mJ_per_K2_per_mol_of_atoms": 0.74, "density_g_per_cm3": 10.66, "volume_Å3_per_atom": 27.51, "magnetic_order": "none", "formation_energy_with_spin_orbit_eV_per_atom": -0.75, "band_gap_with_spin_orbit_eV": 0.0, "states_at_fermi_level_with_spin_orbit_per_eV_per_atom": 0.34, "dimensions_of_bonding": 3, "is_polar": false, "nearest_neighbours_Å": {"Pt–Au": 2.69, "Ba–Pt": 3.37, "Ba–Au": 3.4}, "neighbours": {"Ba1": "8 Au (2 at 3.40, 4 at 3.46 and 2 at 3.50 Å) and 4 Pt at 3.47 Å", "Ba2": "4 Pt (1 at 3.37, 1 at 3.47 and 2 at 3.48 Å) and 8 Au at 3.41 to 3.58 Å", "Pt": "3 Au (2 at 2.69 and 1 at 2.70 Å) and 6 Ba (1 at 3.37, 3 at 3.47 and 2 at 3.48 Å)", "Au1": "2 Pt at 2.69 Å, 1 Au at 2.77 Å and 6 Ba (1 at 3.40, 1 at 3.41 and 4 at 3.48 Å)", "Au2": "1 Pt at 2.70 Å, 2 Au at 2.79 Å and 6 Ba (4 at 3.46, 1 at 3.50 and 1 at 3.58 Å)"}, "lowest_mixture_of_other_formulas": [{"formula": "BaAu2", "space_group": "P6/mmm", "share_of_atoms": 0.667, "formation_energy_eV_per_atom": -0.816, "structure_is_from": "the Materials Project"}, {"formula": "BaPt2", "space_group": "Fd-3m", "share_of_atoms": 0.333, "formation_energy_eV_per_atom": -0.863, "structure_is_from": "the Materials Project"}], "energy_above_that_mixture_meV_per_atom": 54}, "structure": {"cell": {"a": 11.842, "b": 4.726, "c": 9.188, "beta": 105.64}, "sites": [["Ba", "2a", 0, 0, 0], ["Ba", "4i", 0.3298, 0, 0.34], ["Pt", "4i", 0.3936, 0, 0.7205], ["Au", "4i", 0.0522, 0, 0.3822], ["Au", "4i", 0.279, 0, 0.938]], "relaxed_in": "r²SCAN", "before_relaxation": {"source": "a calculated one from the Alexandria database", "space_group": "C2/m", "cell": {"a": 11.964, "b": 4.787, "c": 9.282, "beta": 105.56}, "sites": [["Ba", "2a", 0, 0, 0], ["Ba", "4i", 0.33, 0, 0.3398], ["Pt", "4i", 0.3936, 0, 0.7196], ["Au", "4i", 0.0526, 0, 0.3818], ["Au", "4i", 0.2795, 0, 0.938]]}}, "notes_on_the_results": {"notes": ["No lower state came from starting with parallel spins."]}, "run_times": {"relaxation_and_ground_state": ["The learned potential PET-MAD, first guess at the structure, which DFT may not use (9 atoms): 9 s on 4 vCPUs (Intel Xeon).", "Our DFT code, r²SCAN single point, 2 runs (9 atoms): 17 s (162 k-points, light settings) and 20 s (50 k-points, spin-polarised) on 4 vCPUs (AMD EPYC).", "Our DFT code, r²SCAN single point, 3 runs (9 atoms): from 10 s (162 k-points, spin-polarised, light settings) to 18 s (450 k-points) on 16 vCPUs (AMD EPYC), summing to 39 s.", "Our DFT code, r²SCAN relaxation (9 atoms, 180 k-points, 4 steps): 13 s on 16 vCPUs (AMD EPYC).", "Our DFT code, r²SCAN single point with band energies (9 atoms, 200 k-points, bands at 236 k-points): 23 s on 16 vCPUs (AMD EPYC).", "Our DFT code, r²SCAN single point with density of states (9 atoms, 100 k-points, 800-point k-mesh for the density of states): 25 s on 16 vCPUs (AMD EPYC).", "Our DFT code, r²SCAN+SOC single point with density of states (9 atoms, 100 k-points, 800-point k-mesh for the density of states): 64 s on 16 vCPUs (AMD EPYC).", "Together these used 47 vCPU-minutes."]}}